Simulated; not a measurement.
{"formula": "FePd15Sn4", "space_group": "P4/mmm", "property": "Mössbauer parameters", "of": {"nucleus": "119Sn"}, "method": {"name": "r²SCAN", "program": "dft", "known_error": "In our tests its isomer shifts missed 27 measured ones by 0.12 mm/s on average, and its splittings were typically a quarter off, and too large for tin(II)."}, "notes": ["The parameters are for atoms at rest. Velocities are for the γ ray of 23.87 keV. The splitting has the sign of eQVzz, for the excited level's tabulated quadrupole moment Q of −132 mb (Stone, IAEA, INDC(NDS)-0833, 2021). A site's number counts its element's sites in the structure's order.", "The hyperfine field rests on the calculated magnetic order, leaves out its orbital and dipolar parts, and isn't given as a value. At Sb in Pd₂MnSb it was 15% too large (Phys. Rev. C 13, OSTI 7362589).", "The isomer shift is against CaSnO₃ or SnO₂, from the density at the nucleus by a straight line that is fitted to the measured shifts of 27 sites. How well it ranks similar crystals hasn't been tested.", "Spin–orbit coupling is left out, which can move the gradients at and beside Sn. In our tests it moved some heavy elements' by next to nothing, and Bi's in Bi₂Se₃ by over half.", "The gradients are those of the magnetic state, whose order, uneven filling of the orbitals or slight distortion can give a site a gradient or an asymmetry that the structure's symmetry forbids.", "The remaining notes are on the crystal's structure and ground state.", "r²SCAN puts the magnetic metals Cr, Fe and Co too low in energy beside many of their compounds, so one that has been made can seem unstable, most of all where that element is among its competing phases.", "r²SCAN can give a metal moments that are too large, or that the real one lacks, and can choose the wrong order."], "caution": "Some of these results are doubtful; see the notes after them.", "structure": {"cell": {"a": 3.984, "c": 19.79}, "sites": [["Fe", "1a", 0, 0, 0], ["Pd", "1c", 0.5, 0.5, 0], ["Pd", "2e", 0, 0.5, 0.5], ["Pd", "2h", 0.5, 0.5, 0.1957], ["Pd", "2h", 0.5, 0.5, 0.3984], ["Pd", "4i", 0, 0.5, 0.0934], ["Pd", "4i", 0, 0.5, 0.2968], ["Sn", "2g", 0, 0, 0.1947], ["Sn", "2g", 0, 0, 0.3984]], "relaxed_in": "r²SCAN", "starting_structure": "a calculated one from the Alexandria database"}, "values": {"sites": {"Sn1": {"isomer_shift_mm_per_s": 1.68, "quadrupole_splitting_mm_per_s": 0.02, "Vzz_1e21_V_per_m2": -0.198, "asymmetry": 0, "Vzz_axis": "along c", "contact_hyperfine_field_T": null}, "Sn2": {"isomer_shift_mm_per_s": 1.69, "quadrupole_splitting_mm_per_s": null, "contact_hyperfine_field_T": null}}, "mean_isomer_shift_mm_per_s": 1.69}, "ground_state": {"method": "r²SCAN", "program": "dft", "energy_above_hull_meV_per_atom": 11, "magnetic_order": "ferromagnetic", "kind_of_order_is_decided_in_this_method": false}, "notes_on_the_results": {"notes": ["At Sn1 the calculation gives a contact hyperfine field of +8.6 T, counted as positive along the crystal's net spin moment.", "At Sn2 the calculation gives a quadrupole splitting of 0.00 mm/s, from Vzz = −0.022 along c and η = 0 (a coarser mesh of k-points changes it by 0.01 mm/s), with Vzz in 10²¹ V/m². The mesh changes the quadrupole splitting by more than its size, so it isn't given as a value.", "At Sn2 the calculation gives a contact hyperfine field of −2.4 T, counted as positive along the crystal's net spin moment.", "By Löwdin's projections, Sn1's valence shell holds 1.42 s and 2.51 p electrons, of which the p orbital along the axis of Vzz holds 0.85 electrons, and the two across it 0.83 each on average; Sn2's valence shell holds 1.42 s and 2.47 p electrons, of which the p orbital along the axis of Vzz holds 0.83 electrons, and the two across it 0.82 each on average. These counts move charge from anions to cations, so they compare only between sites with like neighbours, and to about 0.03 electron. In our tests an imbalance of under 0.2 electron followed the gradient poorly. In a few test crystals an s electron was worth about +3.6 mm/s of shift, and a p electron −0.4.", "The remaining notes are on the crystal's structure and ground state.", "The magnetic order is undecided, since the lowest states are too close to rank with confidence."]}, "run_times": {"this_property": ["r²SCAN single point with electric field gradients, 2 runs (20 atoms, spin-polarised): 1.7 min (324 k-points) and 2.1 min (576 k-points) on 16 vCPUs (Intel Xeon).", "r²SCAN single point (20 atoms, 784 k-points, spin-polarised): 6.5 min on 16 vCPUs (Intel Xeon).", "Together these used 2.7 vCPU-hours."]}}